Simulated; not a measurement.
{"material": "amorphous SiO₂/largely crystalline HfO₂ with an oxide layer of 50% Ga and 50% In", "family": "dipole layers between amorphous silica and largely crystalline hafnia", "design": {"dopant": "Ga", "codopant": "In", "share": 50}, "added_cations_1e14_per_cm2": {"Ga": 3.63, "In": 3.63}, "method": "Learned potentials made this structure. NEP89 quenched the two films, and PET-MAD relaxed them, and then, with every mass set to 25 u, melted the middle of the stack at 5000 K, held it at 3200 K for 4.5 ps, cooled it to 1400 K in 9 ps and then to 100 K, and relaxed it. r²SCAN at 500 eV (PAW, Γ point, dipole correction) then relaxed it for up to 12 steps, towards 0.12 eV/Å. Atoms tagged 0 stayed where the potentials put them, and those tagged 2 moved as one body. The undoped stacks' and crystalline oxides' values were calculated beforehand in the DFT code, with the same PAW files. A threshold shift is the vacuum step of a blank, which is the same stack with a layer of HfO₂, less this stack's.", "check_against_measurements": "This method missed its check: for six elements, differences between mean shifts were 0.32 V off, where 0.25 was allowed and predicting no change gives 0.44. That supports a large change's direction, and not its size. The other quantities are unchecked. No measured shift was compared for Ga. No measured shift was compared for In.", "limits": "There is no silicon channel, gate metal or fixed charge, and the layer was put at the interface by hand. The potentials have no explicit long-range electrostatics. PET-MAD's energies favour large dipoles more than r²SCAN's do, so it probably exaggerates differences between layers. The slab's free faces can set its gap. The melt's height is fixed by an assumed volume for each oxide, which the added thickness mostly repeats.", "note": "This is one small glass. Its step scatters from glass to glass by 0.6 to 1.2 V, depending on the layer, so only the mean of many is a prediction. A state's shares are as the DFT code divides it among the atoms, and another division would give other shares.", "zero_of_the_shifts": "The blank only adds HfO₂ to HfO₂, which should shift nothing, yet its vacuum step lies 0.26 ± 0.05 V from that of the stack with no layer, for an unknown cause. So the zero of these shifts is unsure by about that much, and those from the blank were mostly more negative than the measured ones. This layer's mean shift is negative from the blank and positive from the stack with no layer, so the calculation doesn't show which way it moves a threshold.", "threshold_shift_of_all_cells_V": {"mean": -0.091, "standard_error": 0.069, "cells": 128, "mean_from_the_stack_with_no_layer": 0.173}, "r2SCAN": {"vacuum_step_hafnia_less_silica_eV": -1.241, "slab_gap_eV": 3.09, "highest_filled_state_shares": {"O": 0.95, "Si": 0.02, "Hf": 0.02, "In": 0.01, "Ga": 0.0}, "lowest_empty_state_shares": {"O": 0.52, "Si": 0.04, "Hf": 0.03, "In": 0.36, "Ga": 0.04}, "threshold_shift_V": -0.385, "largest_force_left_eV_per_angstrom": 0.079, "dopants": {"Ga": {"effective_coordination_number": 4.16, "oxygen_bond_angstrom": 1.879, "share_of_its_oxygens_on_Si": 0.31, "share_of_its_oxygens_on_Hf": 0.75}, "In": {"effective_coordination_number": 4.88, "oxygen_bond_angstrom": 2.136, "share_of_its_oxygens_on_Si": 0.42, "share_of_its_oxygens_on_Hf": 0.68}}, "Si_O_Si_bridges": 42, "oxygens_on_one_Si": 12, "O_O_bonds": 0}, "structure_from_the_learned_potentials": {"cell_angstrom": [10.5, 10.5, 29.0], "elements": "O O O Si O Si Si Si O O O O O O Si O Si Si O O O O O O Si O Si O O Si Si Si O Si O O O Si Si O O O O O O O O Si O O O Si O Si O O O O O O Si O Si O Si O Si O Si O Si O O O O O O O Hf O O O O O O Hf Hf Hf O Hf O Hf O O Hf O O O O O O O O O O Hf O O Hf O O O O Hf O Hf Hf O O O O Hf O Hf O O Hf O O O Hf Hf O O Hf Hf Hf Hf O Hf Hf O O Hf In In Ga O Ga O O O O O Ga O Ga O O O O In O In", "tags": "10100011111111100111100011000101010111110011101110101110000000100111000011211211212212221111122212121121122211221111222221211221111121222221222111111111111111111111", "positions_angstrom": [[5.676, 7.25, 11.705], [4.009, 0.845, 5.905], [1.49, 3.591, 12.215], [4.506, 9.771, 6.02], [3.148, 3.468, 6.372], [2.521, 4.906, 6.969], [3.544, 4.959, 9.905], [9.068, 2.953, 9.411], [4.858, 9.788, 12.514], [8.364, 7.186, 12.398], [9.59, 4.863, 11.966], [9.864, 9.008, 13.433], [3.457, 8.677, 10.589], [6.036, 6.05, 14.515], [2.882, 0.747, 14.923], [4.399, 2.02, 8.265], [7.486, 9.611, 6.212], [4.179, 2.178, 9.877], [2.391, 2.056, 14.145], [3.688, 0.804, 10.586], [7.911, 10.084, 12.442], [7.993, 0.663, 6.07], [10.472, 0.589, 6.455], [8.596, 8.468, 5.797], [4.451, 9.906, 10.957], [7.579, 6.068, 10.259], [9.773, 7.464, 6.353], [3.448, 8.718, 5.309], [9.188, 4.302, 8.483], [2.284, 3.643, 13.665], [3.411, 1.947, 6.968], [8.166, 5.697, 11.729], [0.634, 7.739, 5.464], [10.452, 3.383, 11.852], [2.069, 1.305, 7.626], [2.327, 9.962, 14.115], [1.886, 7.858, 12.534], [8.803, 8.755, 12.117], [2.326, 7.603, 11.005], [7.965, 2.949, 10.598], [2.666, 6.396, 6.261], [0.243, 10.16, 8.85], [9.316, 8.78, 10.557], [3.168, 3.411, 10.182], [2.748, 6.051, 10.791], [9.349, 5.873, 6.28], [5.747, 9.826, 9.958], [2.352, 8.312, 14.038], [1.1, 7.822, 9.996], [8.902, 1.745, 8.349], [5.566, 2.613, 10.549], [9.834, 4.478, 6.994], [5.119, 5.193, 10.17], [6.677, 3.088, 11.592], [10.406, 2.821, 10.338], [1.863, 9.152, 7.149], [10.144, 7.732, 7.93], [6.03, 9.548, 5.439], [9.42, 3.087, 6.189], [0.948, 4.583, 7.143], [9.185, 1.55, 6.748], [3.348, 5.159, 8.326], [5.989, 6.542, 10.292], [7.209, 9.273, 7.774], [2.166, 7.961, 6.035], [6.278, 2.361, 12.997], [10.395, 8.623, 9.313], [6.54, 8.569, 14.612], [1.078, 0.036, 7.51], [4.611, 9.432, 7.618], [5.838, 8.989, 8.572], [5.655, 7.423, 8.961], [2.396, 0.761, 16.478], [0.891, 2.503, 18.189], [1.738, 4.305, 23.639], [3.741, 2.038, 18.564], [8.325, 8.06, 19.402], [4.177, 0.796, 23.689], [8.133, 2.299, 16.442], [8.795, 5.818, 18.418], [1.773, 2.559, 21.682], [3.109, 7.77, 19.895], [1.737, 0.805, 23.635], [6.99, 7.8, 23.639], [8.306, 0.676, 19.484], [5.614, 4.299, 22.165], [0.366, 4.302, 22.163], [8.283, 6.048, 23.263], [0.478, 4.476, 20.08], [7.07, 2.27, 19.53], [5.887, 9.53, 17.896], [2.074, 5.979, 19.566], [9.007, 8.147, 16.447], [4.18, 4.298, 23.689], [5.614, 0.798, 22.166], [9.427, 0.801, 23.691], [3.688, 6.104, 18.117], [1.775, 9.55, 21.681], [9.76, 3.632, 16.38], [9.43, 4.3, 23.689], [1.336, 0.793, 20.065], [0.571, 7.802, 20.004], [9.746, 2.553, 21.873], [3.414, 9.628, 18.239], [4.948, 3.786, 16.202], [8.281, 9.548, 23.265], [9.751, 9.553, 21.875], [4.498, 2.548, 21.876], [7.086, 9.682, 19.562], [6.133, 4.343, 19.662], [7.024, 6.051, 21.68], [9.749, 6.051, 21.87], [2.987, 4.172, 19.681], [5.638, 4.078, 14.433], [5.814, 7.759, 20.01], [7.24, 7.122, 15.764], [8.28, 2.55, 23.266], [4.499, 9.547, 21.873], [7.026, 9.545, 21.682], [6.989, 4.302, 23.636], [1.739, 7.799, 23.633], [4.578, 0.663, 17.424], [1.775, 6.047, 21.677], [9.942, 7.688, 18.241], [8.924, 6.277, 14.816], [4.5, 6.048, 21.873], [0.363, 0.804, 22.166], [5.758, 0.74, 20.083], [0.482, 9.578, 18.043], [6.381, 1.818, 17.617], [1.854, 9.438, 19.574], [10.191, 4.224, 18.222], [9.431, 7.798, 23.686], [9.849, 1.019, 16.022], [0.366, 7.799, 22.161], [5.618, 7.797, 22.166], [3.03, 6.047, 23.261], [3.029, 2.55, 23.264], [4.179, 7.797, 23.69], [7.147, 6.198, 19.413], [3.031, 9.547, 23.264], [7.023, 2.548, 21.683], [6.986, 0.799, 23.636], [4.532, 7.893, 18.44], [9.714, 4.364, 14.506], [9.311, 0.576, 13.962], [10.036, 7.769, 14.877], [1.276, 4.506, 14.572], [5.358, 7.601, 13.459], [7.562, 0.875, 15.062], [8.493, 3.119, 18.445], [1.288, 7.768, 15.132], [3.818, 4.14, 13.533], [6.314, 6.766, 17.592], [2.143, 2.464, 19.647], [9.734, 2.518, 13.075], [0.7, 0.866, 17.257], [6.993, 4.619, 12.286], [0.771, 6.098, 17.972], [7.587, 3.666, 15.112], [3.804, 7.734, 14.359], [4.431, 4.096, 18.134], [4.516, 0.667, 15.277], [6.142, 0.238, 13.76]]}, "structure_after_r2SCAN": {"cell_angstrom": [10.5, 10.5, 29.0], "elements": "O O O Si O Si Si Si O O O O O O Si O Si Si O O O O O O Si O Si O O Si Si Si O Si O O O Si Si O O O O O O O O Si O O O Si O Si O O O O O O Si O Si O Si O Si O Si O Si O O O O O O O Hf O O O O O O Hf Hf Hf O Hf O Hf O O Hf O O O O O O O O O O Hf O O Hf O O O O Hf O Hf Hf O O O O Hf O Hf O O Hf O O O Hf Hf O O Hf Hf Hf Hf O Hf Hf O O Hf In In Ga O Ga O O O O O Ga O Ga O O O O In O In", "tags": "10100011111111100111100011000101010111110011101110101110000000100111000011211211212212221111122212121121122211221111222221211221111121222221222111111111111111111111", "positions_angstrom": [[5.768, 7.243, 11.646], [4.009, 0.845, 5.905], [1.642, 3.708, 12.071], [4.506, 9.771, 6.02], [3.148, 3.468, 6.372], [2.521, 4.906, 6.969], [3.634, 4.975, 9.888], [9.162, 2.942, 9.38], [4.992, 9.76, 12.459], [8.448, 7.177, 12.32], [9.712, 4.878, 11.824], [10.036, 9.012, 13.228], [3.503, 8.74, 10.525], [6.239, 6.091, 14.377], [3.132, 0.838, 14.704], [4.399, 2.02, 8.265], [7.486, 9.611, 6.212], [4.275, 2.196, 9.872], [2.665, 2.156, 13.926], [3.782, 0.858, 10.637], [8.055, 10.108, 12.312], [7.993, 0.663, 6.07], [10.472, 0.589, 6.455], [8.596, 8.468, 5.797], [4.517, 9.932, 10.936], [7.665, 6.08, 10.164], [9.773, 7.464, 6.353], [3.448, 8.718, 5.309], [9.188, 4.302, 8.483], [2.527, 3.748, 13.475], [3.411, 1.947, 6.968], [8.276, 5.703, 11.619], [0.634, 7.739, 5.464], [10.627, 3.412, 11.703], [2.069, 1.305, 7.626], [2.517, 10.059, 13.919], [2.059, 7.854, 12.518], [8.884, 8.742, 12.013], [2.416, 7.633, 10.964], [8.14, 2.888, 10.619], [2.666, 6.396, 6.261], [0.243, 10.16, 8.85], [9.305, 8.726, 10.447], [3.292, 3.431, 10.201], [2.863, 6.095, 10.752], [9.349, 5.873, 6.28], [5.797, 9.864, 9.925], [2.56, 8.409, 13.975], [1.147, 7.846, 10.003], [8.902, 1.745, 8.349], [5.729, 2.608, 10.412], [9.834, 4.478, 6.994], [5.218, 5.177, 10.107], [6.798, 3.079, 11.498], [10.569, 2.845, 10.194], [1.863, 9.152, 7.149], [10.144, 7.732, 7.93], [6.03, 9.548, 5.439], [9.42, 3.087, 6.189], [0.948, 4.583, 7.143], [9.185, 1.55, 6.748], [3.348, 5.159, 8.326], [6.072, 6.531, 10.247], [7.209, 9.273, 7.774], [2.166, 7.961, 6.035], [6.39, 2.362, 12.891], [10.436, 8.612, 9.284], [6.769, 8.618, 14.435], [1.078, 0.036, 7.51], [4.611, 9.432, 7.618], [5.838, 8.989, 8.572], [5.655, 7.423, 8.961], [2.682, 0.845, 16.262], [1.212, 2.538, 17.913], [2.126, 4.315, 23.308], [4.079, 2.032, 18.347], [8.682, 8.054, 19.129], [4.565, 0.806, 23.358], [8.422, 2.338, 16.191], [9.117, 5.852, 18.053], [2.161, 2.568, 21.352], [3.457, 7.786, 19.576], [2.125, 0.815, 23.305], [7.377, 7.809, 23.309], [8.65, 0.691, 19.057], [6.002, 4.309, 21.835], [0.754, 4.311, 21.833], [8.67, 6.058, 22.933], [0.815, 4.506, 19.755], [7.414, 2.289, 19.224], [6.232, 9.552, 17.571], [2.409, 6.009, 19.233], [9.236, 8.24, 16.224], [4.567, 4.308, 23.359], [6.002, 0.807, 21.836], [9.815, 0.81, 23.361], [4.015, 6.117, 17.802], [2.163, 9.559, 21.351], [10.094, 3.573, 16.094], [9.818, 4.31, 23.359], [1.644, 0.802, 19.734], [0.932, 7.801, 19.677], [10.134, 2.562, 21.543], [3.753, 9.653, 17.938], [5.119, 3.712, 15.941], [8.669, 9.557, 22.934], [10.139, 9.563, 21.545], [4.886, 2.557, 21.546], [7.45, 9.691, 19.219], [6.46, 4.361, 19.39], [7.412, 6.06, 21.35], [10.137, 6.06, 21.54], [3.309, 4.201, 19.387], [5.854, 4.115, 14.227], [6.166, 7.78, 19.689], [7.515, 7.162, 15.547], [8.668, 2.56, 22.936], [4.887, 9.556, 21.543], [7.413, 9.554, 21.352], [7.377, 4.312, 23.306], [2.127, 7.808, 23.302], [4.896, 0.697, 17.16], [2.163, 6.056, 21.347], [10.277, 7.702, 17.937], [9.216, 6.31, 14.646], [4.887, 6.057, 21.543], [0.751, 0.813, 21.836], [6.133, 0.73, 19.762], [0.81, 9.58, 17.746], [6.675, 1.895, 17.341], [2.196, 9.454, 19.249], [10.531, 4.258, 17.9], [9.819, 7.808, 23.355], [10.124, 0.991, 15.8], [0.754, 7.809, 21.831], [6.005, 7.807, 21.836], [3.418, 6.057, 22.931], [3.417, 2.559, 22.934], [4.567, 7.807, 23.359], [7.51, 6.221, 19.117], [3.418, 9.556, 22.933], [7.411, 2.558, 21.353], [7.374, 0.808, 23.306], [4.862, 7.904, 18.125], [9.993, 4.429, 14.292], [9.568, 0.587, 13.779], [10.271, 7.832, 14.686], [1.556, 4.62, 14.411], [5.508, 7.642, 13.388], [7.821, 0.932, 14.849], [8.82, 3.196, 18.189], [1.488, 7.936, 15.09], [4.05, 4.249, 13.276], [6.618, 6.762, 17.334], [2.475, 2.484, 19.348], [9.968, 2.524, 12.922], [0.982, 0.891, 17.022], [7.114, 4.616, 12.169], [1.102, 6.117, 17.641], [7.82, 3.75, 14.934], [4.003, 7.845, 14.357], [4.763, 4.106, 17.883], [4.764, 0.703, 15.035], [6.369, 0.232, 13.61]]}, "run_times": ["melt and quench of 2 cells with the learned potential PET-MAD, 64 runs (164 atoms): 2,065 to 4,685 s each on 4 vCPUs (AMD EPYC, Intel Xeon).", "r²SCAN relaxation, 128 runs (164 atoms): 97 to 764 s each on 16 vCPUs (AMD EPYC, Intel Xeon).", "HSE06 single point, 4 runs (164 atoms): 404 to 773 s each on 16 vCPUs (AMD EPYC, Intel Xeon)."]}